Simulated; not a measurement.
{"formula": "Ni4CuGa3", "space_group": "P4/mmm", "property": "orbital make-up of the electronic states", "method": {"name": "r²SCAN, with Löwdin's projections of the states", "program": "our DFT code", "known_error": "In our tests on 61 crystals, our DFT code and VASP agreed within 0.05 eV on a centre and 1 point on a share nine times in ten, but another choice of orbitals often changes a share by 10 to 60% of itself, and typically moves a centre by 0.1 eV, or by 0.3 for an early metal's d and 0.7 for a metal's p."}, "notes": ["Our DFT code projects the states on free atoms' orbitals, made orthogonal by Löwdin's method, and our own script averages over energy, so counts and shares are approximate.", "A shell's centre is the mean energy of the middle 80% of its filled states, over all its element's atoms, and its marks are the means around their 10% and 90% points. Its count includes its share of the bonds, so a formally empty shell has one too.", "Energies are from the Fermi level, and states are counted down to −12 eV, or −17 for Ga 4s and Ga 4p. A shell may have gaps between its marks, so its centre is a mean and needn't be a level. Weight in a distant band can pull a mark far out, and the centre too.", "Densities of states are of both spins, and are converged to about 5%, except beside narrow peaks and in dips. Those at the Fermi level are averaged over about 0.1 eV, so beside a steep edge they take in its tail.", "The rest of the states lies in shells that aren't named, such as most elements' outer s, or in no orbital, as between the atoms. Most metals' empty p shells aren't projected on, so their neighbours' counts and shares take in part of that weight."], "caution": "The crystal's structure or ground state is in some doubt; see the notes after the results.", "values": {"filled_shells": {"Ni 3d": {"electrons_per_atom": 8.9, "centre_eV": -2.14, "lower_mark_eV": -3.9, "upper_mark_eV": -1.0}, "Cu 3d": {"electrons_per_atom": 9.7, "centre_eV": -3.2, "lower_mark_eV": -4.4, "upper_mark_eV": -1.6}, "Ga 4s": {"electrons_per_atom": 1.1, "centre_eV": -7.82, "lower_mark_eV": -11.0, "upper_mark_eV": -3.6}, "Ga 4p": {"electrons_per_atom": 2.5, "centre_eV": -4.69, "lower_mark_eV": -9.0, "upper_mark_eV": -1.4}}, "states_at_the_fermi_level_per_eV_per_atom": 0.57, "mean_states_per_eV_per_atom_in_ranges_from_the_fermi_level": {"−1.5 to 0 eV": 0.92, "−0.3 to 0 eV": 0.46, "0 to 0.3 eV": 0.53, "0 to 1.5 eV": 0.34}, "shares_at_the_fermi_level_percent": {"Ni 3d": 66, "Ga 4p": 22, "Cu 3d": 3, "Ga 4s": 2, "the rest": 7}, "states_at_the_fermi_level_per_eV_per_atom_of_its_element": {"Ni 3d": 0.75, "Cu 3d": 0.14, "Ga 4s": 0.034, "Ga 4p": 0.33}}, "structure": {"cell": {"a": 3.794, "c": 6.471}, "sites": [["Ni", "4i", 0, 0.5, 0.2524], ["Cu", "1a", 0, 0, 0], ["Ga", "1b", 0, 0, 0.5], ["Ga", "1c", 0.5, 0.5, 0], ["Ga", "1d", 0.5, 0.5, 0.5]], "relaxed_in": "r²SCAN", "starting_structure": "a calculated one from the Alexandria database"}, "ground_state": {"method": "r²SCAN", "program": "our DFT code", "energy_above_hull_meV_per_atom": 28, "magnetic_order": "none"}, "notes_on_the_results": {"notes": ["Within 1.5 eV of the Fermi level the density of states, per eV and atom and averaged over about 0.1 eV, is highest (2.37) at the lower end of that range. Within 1.5 eV of the Fermi level it is lowest (0.22) at the upper end of that range.", "The remaining notes are on the crystal's structure and ground state.", "The crystal's relaxation moved far from the starting structure.", "The crystal's relaxation began in space group Pmma with 16 atoms in the primitive cell, and ended within 0.03 Å of the higher symmetry of space group P4/mmm."]}, "run_times": {"this_property": ["Our DFT code, r²SCAN single point with density of states (16 atoms, 270 k-points, 1,530-point k-mesh for the density of states): 84 s on 16 vCPUs (Intel Xeon)."]}}